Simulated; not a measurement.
{"pair": "In–Tl", "atomic_numbers": [49, 81], "series": ["Short-range repulsion between In and another atom", "Short-range repulsion between Tl and another atom"], "about": "The energy of two neutral atoms as they're pushed together, over that of the separate atoms in the same method. It sets how an ion scatters and slows in plasma etching, sputtering and implantation. Each value is that of the lowest electronic state found with the nuclei at rest. A real collision can be too fast to stay in that state, and can eject electrons, and in a solid the neighbours change the last few eV.", "method": "All-electron calculations in PySCF, spin-unrestricted, with scalar relativity (spin-free X2C), Gaussian nuclei, density fitting and no spin–orbit coupling. The basis is Dyall's uncontracted all-electron triple-zeta one, to which we added even-tempered diffuse functions, and d and f functions in its gaps. It has no counterpoise correction. Of the functionals, r²SCAN is the main one, and only ωB97M-V has a term for dispersion.", "search": "At each distance r²SCAN searched the spins and the numbers of filled σ, π, δ and φ orbitals, in the like double-zeta basis, with real orbitals and the symmetry C2v. It moved one electron at a time, tried the neighbouring distances' configurations and orbitals, and tried opposite spins on the two atoms. The other methods ranked up to twelve of its configurations within 2 eV of its lowest, in that basis. Its own lowest few and each of theirs were then run in the triple-zeta basis, where each method gives its lowest. They all start from r²SCAN's orbitals, so they can miss a state that it puts higher or lacks, as where Hartree–Fock would part the two spins further, or slide into another of the same symmetry. No solution's stability was tested, so one may be a saddle point, and too high. For each free atom, up to eight within 2 eV were run in every method. A d-block atom was also run from every high-spin filling of its s and d orbitals, and of their hybrids. Under about 100 eV, Hartree–Fock then made a like search of its own for the pair, and gives the lower of its two results. MP2 and CCSD(T) weren't run on that search's states.", "correlated_methods": "CCSD(T) is unrestricted MP2 in the triple-zeta basis, plus the difference between CCSD(T) and MP2 in the double-zeta one, without its highest empty orbitals. For the pair it's the lowest over the configurations that are lowest in r²SCAN, ωB97M-V or MP2. A run with an amplitude over 0.6 has broken down, and isn't counted, for the pair or for an atom. CCSD(T) also needs the same Hartree–Fock determinant in both bases. So under 100 eV it isn't given where a jump in the difference between their MP2 correlation energies suggests otherwise, as at about 0.2% of points. MP2 and CCSD(T) correlate the outer 26 of the 130 electrons, and are given only at distances where a gap still lies between those and the rest. In MP2 tests of four heavy pairs that freeze shallow shells, that raised the repulsion by up to 4% at 20 to 110 eV, and by up to 16% at a few eV.", "formulas": "ZBL, Kr–C and Molière aren't calculations of this pair. They're the general screened Coulomb formulas that simulators of sputtering and implantation use, with the last two on Firsov's screening length, as in SDTrimSP's manual (Mutzke et al., report IPP 2019-02).", "numerical_checks": "A sample of 89 pairs was searched again, about twice as widely. Atoms with open d shells are the hardest to search, and there is one such atom in 39 of those pairs, and two in 14. Of the sample's 1845 distances, the second search was over 0.05 eV lower at 5 (at worst by 0.08 eV, for Mg–La at 2.2 Å, or 4% of its energy of 2.11 eV), and the first at 4 (at worst by 0.12 eV, for Br–Zr at 2 Å, or 7.1% of its energy of -1.67 eV). At 24 test geometries of 12 pairs, a much finer grid, exact integrals on the same density, and dropping fewer nearly dependent functions each moved r²SCAN's repulsion by at most 0.004 eV, and at most 0.7%.", "lab_check": "This sort of pair hasn't been checked against measurements, which we have only for pairs of noble gases. Pairs of noble gases missed our check against 26 curves of 14 pairs, which were fitted to the scattering of fast beams between 1954 and 1974, and mostly come from one review (Leonas, Sov. Phys. Usp. 15, 266 (1973)). At the middles of those curves, from 0.4 to 78 eV, r²SCAN's closest approach is off by a mean 5.4% (the mark was 5%, the signed mean is +3.7% and the worst 13%), CCSD(T)'s by 5.4% and the ZBL formula's by 9.7%. In its changes between pairs, of a mean 0.61 Å, r²SCAN is off by 21% (the mark was a third), with the right sign in 219 of the 222 over 0.1 Å.", "doubts": ["All the methods lack spin–orbit coupling, which is strong in Tl. In rough tests of six pairs with W, Pt, Pb or Bi (smeared r²SCAN without spin, in the double-zeta basis), it raised the repulsion by 8 to 48% at 2 to 5 eV, and moved it by up to 5% near 35 eV, and by at most 0.6% over 200 eV. So the last few eV are probably too low, and the free atom's spin needn't be the real one's."], "free_atoms_in_r²SCAN": {"In": {"spin": 1, "highest_filled_level_eV": -3.06}, "Tl": {"spin": 1, "highest_filled_level_eV": -2.89}}, "energies_eV": [{"distance_Å": 0.4, "r²SCAN": 8657.0, "LDA": 8634.1, "PBE0": 8651.0, "ωB97M-V": 8655.8, "Hartree–Fock": 8667.4, "ZBL": 9464.9, "Kr–C": 8190.6, "Molière": 9951.3}, {"distance_Å": 0.45, "r²SCAN": 6052.9, "LDA": 6033.8, "PBE0": 6048.5, "ωB97M-V": 6052.5, "Hartree–Fock": 6063.4, "ZBL": 6662.2, "Kr–C": 5689.0, "Molière": 7179.5}, {"distance_Å": 0.5, "r²SCAN": 4382.5, "LDA": 4365.9, "PBE0": 4379.2, "ωB97M-V": 4382.7, "Hartree–Fock": 4394.0, "ZBL": 4797.4, "Kr–C": 4041.6, "Molière": 5257.3}, {"distance_Å": 0.6, "r²SCAN": 2465.8, "LDA": 2452.8, "PBE0": 2463.9, "ωB97M-V": 2467.0, "Hartree–Fock": 2477.5, "ZBL": 2622.4, "Kr–C": 2151.4, "Molière": 2910.2}, {"distance_Å": 0.7, "r²SCAN": 1429.6, "LDA": 1419.1, "PBE0": 1428.2, "ωB97M-V": 1430.8, "Hartree–Fock": 1441.0, "ZBL": 1511.4, "Kr–C": 1207.6, "Molière": 1659.9}, {"distance_Å": 0.8, "r²SCAN": 851.8, "LDA": 844.1, "PBE0": 851.1, "ωB97M-V": 853.1, "Hartree–Fock": 861.1, "ZBL": 906.3, "Kr–C": 703.7, "Molière": 967.0}, {"distance_Å": 0.9, "r²SCAN": 527.7, "LDA": 521.7, "PBE0": 527.3, "ωB97M-V": 528.7, "Hartree–Fock": 534.9, "MP2": 529.8, "CCSD(T)": 531.2, "ZBL": 561.0, "Kr–C": 421.2, "Molière": 572.3}, {"distance_Å": 1.0, "r²SCAN": 337.1, "LDA": 332.3, "PBE0": 336.9, "ωB97M-V": 338.0, "Hartree–Fock": 343.0, "MP2": 338.5, "CCSD(T)": 339.7, "ZBL": 356.7, "Kr–C": 257.0, "Molière": 343.0}, {"distance_Å": 1.1, "r²SCAN": 220.3, "LDA": 216.2, "PBE0": 220.2, "ωB97M-V": 221.1, "Hartree–Fock": 225.8, "MP2": 221.0, "CCSD(T)": 222.4, "ZBL": 232.3, "Kr–C": 159.2, "Molière": 207.7}, {"distance_Å": 1.2, "r²SCAN": 144.4, "LDA": 141.3, "PBE0": 144.5, "ωB97M-V": 145.3, "Hartree–Fock": 148.9, "MP2": 144.7, "CCSD(T)": 145.9, "ZBL": 154.5, "Kr–C": 99.64, "Molière": 126.8}, {"distance_Å": 1.3, "r²SCAN": 93.88, "LDA": 91.39, "PBE0": 94.0, "ωB97M-V": 94.58, "Hartree–Fock": 97.19, "MP2": 93.65, "CCSD(T)": 94.66, "ZBL": 104.7, "Kr–C": 62.93, "Molière": 77.92}, {"distance_Å": 1.4, "r²SCAN": 60.82, "LDA": 58.83, "PBE0": 61.02, "ωB97M-V": 61.48, "Hartree–Fock": 63.56, "MP2": 60.45, "CCSD(T)": 61.34, "ZBL": 72.26, "Kr–C": 40.02, "Molière": 48.18}, {"distance_Å": 1.5, "r²SCAN": 39.44, "LDA": 37.8, "PBE0": 39.7, "ωB97M-V": 40.08, "Hartree–Fock": 41.84, "MP2": 39.03, "CCSD(T)": 39.83, "ZBL": 50.64, "Kr–C": 25.6, "Molière": 29.94}, {"distance_Å": 1.6, "r²SCAN": 25.51, "LDA": 24.13, "PBE0": 25.81, "ωB97M-V": 26.13, "Hartree–Fock": 27.7, "MP2": 25.14, "CCSD(T)": 25.85, "ZBL": 36.0, "Kr–C": 16.46, "Molière": 18.69}, {"distance_Å": 1.8, "r²SCAN": 10.32, "LDA": 9.278, "PBE0": 10.64, "ωB97M-V": 10.9, "Hartree–Fock": 12.22, "MP2": 10.14, "CCSD(T)": 10.65, "ZBL": 18.85, "Kr–C": 6.88, "Molière": 7.369}, {"distance_Å": 2.0, "r²SCAN": 3.629, "LDA": 2.809, "PBE0": 3.925, "ωB97M-V": 4.165, "Hartree–Fock": 5.294, "MP2": 3.63, "CCSD(T)": 3.962, "ZBL": 10.26, "Kr–C": 2.914, "Molière": 2.941}, {"distance_Å": 2.2, "r²SCAN": 0.669, "LDA": 0.002, "PBE0": 0.924, "ωB97M-V": 1.155, "Hartree–Fock": 2.128, "MP2": 0.737, "CCSD(T)": 0.989, "ZBL": 5.741, "Kr–C": 1.247, "Molière": 1.186}, {"distance_Å": 2.4, "r²SCAN": -0.594, "LDA": -1.154, "PBE0": -0.382, "ωB97M-V": -0.152, "Hartree–Fock": 0.685, "MP2": -0.541, "CCSD(T)": -0.305, "ZBL": 3.282, "Kr–C": 0.538, "Molière": 0.482}, {"distance_Å": 2.6, "r²SCAN": -1.063, "LDA": -1.549, "PBE0": -0.889, "ωB97M-V": -0.656, "Hartree–Fock": 0.062, "MP2": -1.013, "CCSD(T)": -0.81, "ZBL": 1.906, "Kr–C": 0.234, "Molière": 0.197}], "closest_approach": {"about": "The turning point of a head-on collision with that energy in the centre-of-mass frame, by interpolating each method's energies.", "values": [{"energy_eV": 1, "distance_Å": {"r²SCAN": 2.167, "LDA": 2.107, "PBE0": 2.192, "ωB97M-V": 2.217, "Hartree–Fock": 2.343, "MP2": 2.173, "CCSD(T)": 2.199, "ZBL": 2.843, "Kr–C": 2.252, "Molière": 2.238}, "formulas'_errors_in_%_of_r²SCAN's_distance": {"ZBL": 31.2, "Kr–C": 4.0, "Molière": 3.3}, "of_the_methods_but_Hartree–Fock": {"spread_in_%_of_r²SCAN's_distance": 5.0, "against_ZBL": "all stop the atoms closer together"}}, {"energy_eV": 3, "distance_Å": {"r²SCAN": 2.031, "LDA": 1.991, "PBE0": 2.046, "ωB97M-V": 2.06, "Hartree–Fock": 2.128, "MP2": 2.032, "CCSD(T)": 2.049, "ZBL": 2.433, "Kr–C": 1.993, "Molière": 1.996}, "formulas'_errors_in_%_of_r²SCAN's_distance": {"ZBL": 19.8, "Kr–C": -1.9, "Molière": -1.7}, "of_the_methods_but_Hartree–Fock": {"spread_in_%_of_r²SCAN's_distance": 3.4, "against_ZBL": "all stop the atoms closer together"}}, {"energy_eV": 10, "distance_Å": {"r²SCAN": 1.807, "LDA": 1.785, "PBE0": 1.813, "ωB97M-V": 1.819, "Hartree–Fock": 1.849, "MP2": 1.803, "CCSD(T)": 1.814, "ZBL": 2.009, "Kr–C": 1.714, "Molière": 1.734}, "formulas'_errors_in_%_of_r²SCAN's_distance": {"ZBL": 11.2, "Kr–C": -5.1, "Molière": -4.0}, "of_the_methods_but_Hartree–Fock": {"spread_in_%_of_r²SCAN's_distance": 1.9, "against_ZBL": "all stop the atoms closer together"}}, {"energy_eV": 30, "distance_Å": {"r²SCAN": 1.563, "LDA": 1.552, "PBE0": 1.565, "ωB97M-V": 1.568, "Hartree–Fock": 1.581, "MP2": 1.56, "CCSD(T)": 1.566, "ZBL": 1.655, "Kr–C": 1.464, "Molière": 1.5}, "formulas'_errors_in_%_of_r²SCAN's_distance": {"ZBL": 5.9, "Kr–C": -6.3, "Molière": -4.1}, "of_the_methods_but_Hartree–Fock": {"spread_in_%_of_r²SCAN's_distance": 1.0, "against_ZBL": "all stop the atoms closer together"}}, {"energy_eV": 100, "distance_Å": {"r²SCAN": 1.285, "LDA": 1.279, "PBE0": 1.286, "ωB97M-V": 1.287, "Hartree–Fock": 1.293, "MP2": 1.285, "CCSD(T)": 1.287, "ZBL": 1.312, "Kr–C": 1.199, "Molière": 1.249}, "formulas'_errors_in_%_of_r²SCAN's_distance": {"ZBL": 2.1, "Kr–C": -6.7, "Molière": -2.9}, "of_the_methods_but_Hartree–Fock": {"spread_in_%_of_r²SCAN's_distance": 0.6, "against_ZBL": "all stop the atoms closer together"}}, {"energy_eV": 300, "distance_Å": {"r²SCAN": 1.027, "LDA": 1.023, "PBE0": 1.027, "ωB97M-V": 1.028, "Hartree–Fock": 1.032, "MP2": 1.028, "CCSD(T)": 1.029, "ZBL": 1.04, "Kr–C": 0.968, "Molière": 1.027}, "formulas'_errors_in_%_of_r²SCAN's_distance": {"ZBL": 1.2, "Kr–C": -5.7, "Molière": -0.1}, "of_the_methods_but_Hartree–Fock": {"spread_in_%_of_r²SCAN's_distance": 0.5, "against_ZBL": "all stop the atoms closer together"}}, {"energy_eV": 1000, "distance_Å": {"r²SCAN": 0.768, "LDA": 0.767, "PBE0": 0.768, "ωB97M-V": 0.768, "Hartree–Fock": 0.77, "ZBL": 0.78, "Kr–C": 0.734, "Molière": 0.794}, "formulas'_errors_in_%_of_r²SCAN's_distance": {"ZBL": 1.6, "Kr–C": -4.4, "Molière": 3.3}, "of_the_methods_but_Hartree–Fock": {"spread_in_%_of_r²SCAN's_distance": 0.2, "against_ZBL": "all stop the atoms closer together"}}, {"energy_eV": 3000, "distance_Å": {"r²SCAN": 0.565, "LDA": 0.564, "PBE0": 0.565, "ωB97M-V": 0.565, "Hartree–Fock": 0.566, "ZBL": 0.577, "Kr–C": 0.546, "Molière": 0.595}, "formulas'_errors_in_%_of_r²SCAN's_distance": {"ZBL": 2.1, "Kr–C": -3.3, "Molière": 5.3}, "of_the_methods_but_Hartree–Fock": {"spread_in_%_of_r²SCAN's_distance": 0.2, "against_ZBL": "all stop the atoms closer together"}}]}, "momentum_transfer_cross_section": {"about": "The classical scattering integral of 1 − cos θ over the impact area, at that energy in the centre-of-mass frame, by our own quadrature. A calculated curve counts only where it's positive, so the pair's attraction is left out. The nuclear stopping is the energy that the moving atom loses to one at rest, integrated over the impact area, and so is that area times half its loss in a head-on collision. It's for the elements' mean masses, and leaves out electronic stopping.", "values": [{"energy_eV": 100, "area_Å²": {"r²SCAN": 5.87, "LDA": 5.82, "PBE0": 5.87, "ωB97M-V": 5.88, "Hartree–Fock": 5.93, "MP2": 5.86, "CCSD(T)": 5.88, "ZBL": 6.2, "Kr–C": 5.09, "Molière": 5.45}, "formulas'_errors_in_%_of_r²SCAN's_area": {"ZBL": 5.6, "Kr–C": -13.3, "Molière": -7.2}, "nuclear_stopping": {"In on Tl": {"energy_in_the_laboratory_eV": 156, "eV_Å²": {"r²SCAN": 422.0, "ZBL": 446.0}}, "Tl on In": {"energy_in_the_laboratory_eV": 278, "eV_Å²": {"r²SCAN": 752.0, "ZBL": 794.0}}}}, {"energy_eV": 300, "area_Å²": {"r²SCAN": 3.89, "LDA": 3.86, "PBE0": 3.88, "ωB97M-V": 3.89, "Hartree–Fock": 3.92, "MP2": 3.89, "CCSD(T)": 3.9, "ZBL": 3.96, "Kr–C": 3.4, "Molière": 3.77}, "formulas'_errors_in_%_of_r²SCAN's_area": {"ZBL": 1.8, "Kr–C": -12.5, "Molière": -3.1}, "nuclear_stopping": {"In on Tl": {"energy_in_the_laboratory_eV": 469, "eV_Å²": {"r²SCAN": 838.0, "ZBL": 854.0}}, "Tl on In": {"energy_in_the_laboratory_eV": 834, "eV_Å²": {"r²SCAN": 1490.0, "ZBL": 1520.0}}}}, {"energy_eV": 1000, "area_Å²": {"r²SCAN": 2.23, "LDA": 2.22, "PBE0": 2.23, "ωB97M-V": 2.23, "Hartree–Fock": 2.24, "ZBL": 2.29, "Kr–C": 2.02, "Molière": 2.33}, "formulas'_errors_in_%_of_r²SCAN's_area": {"ZBL": 2.5, "Kr–C": -9.5, "Molière": 4.4}, "nuclear_stopping": {"In on Tl": {"energy_in_the_laboratory_eV": 1562, "eV_Å²": {"r²SCAN": 1610.0, "ZBL": 1650.0}}, "Tl on In": {"energy_in_the_laboratory_eV": 2780, "eV_Å²": {"r²SCAN": 2860.0, "ZBL": 2930.0}}}}, {"energy_eV": 3000, "area_Å²": {"r²SCAN": 1.25, "LDA": 1.25, "PBE0": 1.25, "ωB97M-V": 1.26, "Hartree–Fock": 1.26, "ZBL": 1.29, "Kr–C": 1.16, "Molière": 1.37}, "formulas'_errors_in_%_of_r²SCAN's_area": {"ZBL": 3.2, "Kr–C": -7.8, "Molière": 9.2}, "nuclear_stopping": {"In on Tl": {"energy_in_the_laboratory_eV": 4685, "eV_Å²": {"r²SCAN": 2710.0, "ZBL": 2790.0}}, "Tl on In": {"energy_in_the_laboratory_eV": 8340, "eV_Å²": {"r²SCAN": 4820.0, "ZBL": 4970.0}}}}]}, "electronic_states": {"about": "In r²SCAN. The screening is the energy as a share of the bare nuclei's repulsion. The spin is the excess of electrons with one spin over those with the other, or 2S. Where S² is well over S(S + 1), the determinant mixes several spin states, and its spin needn't be the true ground state's. Other methods' spins are given where their lowest configuration's differs. A dipole is positive if the second atom's end is. The next configuration's energy is over the lowest's, and is given only where one that was run lies within 1 eV. It has to differ in its numbers of σ, π, δ or φ electrons, or of doubly filled orbitals.", "values": [{"distance_Å": 0.4, "screening": 0.0606, "electrons": "45 σ, 53 π, 24 δ, 8 φ", "spin": 2, "S²": 2.01, "highest_filled_level_eV": -2.97, "dipole_D": -1.04, "spin_in_other_methods": {"LDA": 0, "PBE0": 0, "ωB97M-V": 0, "Hartree–Fock": 0}, "next_configuration_eV": 0.03, "starts_tried": 13}, {"distance_Å": 0.45, "screening": 0.0477, "electrons": "46 σ, 52 π, 24 δ, 8 φ", "spin": 0, "S²": 0.0, "highest_filled_level_eV": -5.23, "dipole_D": 3.19, "starts_tried": 8}, {"distance_Å": 0.5, "screening": 0.0383, "electrons": "46 σ, 52 π, 24 δ, 8 φ", "spin": 0, "S²": 0.0, "highest_filled_level_eV": -5.97, "dipole_D": 2.8, "starts_tried": 9}, {"distance_Å": 0.6, "screening": 0.0259, "electrons": "46 σ, 53 π, 24 δ, 7 φ", "spin": 2, "S²": 2.01, "highest_filled_level_eV": -2.51, "dipole_D": 0.58, "spin_in_other_methods": {"Hartree–Fock": 4}, "next_configuration_eV": 0.32, "starts_tried": 27}, {"distance_Å": 0.7, "screening": 0.0175, "electrons": "46 σ, 56 π, 24 δ, 4 φ", "spin": 0, "S²": 0.0, "highest_filled_level_eV": -4.04, "dipole_D": -0.34, "starts_tried": 12}, {"distance_Å": 0.8, "screening": 0.0119, "electrons": "46 σ, 56 π, 24 δ, 4 φ", "spin": 0, "S²": 0.0, "highest_filled_level_eV": -5.33, "dipole_D": -0.72, "starts_tried": 7}, {"distance_Å": 0.9, "screening": 0.00831, "electrons": "46 σ, 56 π, 24 δ, 4 φ", "spin": 0, "S²": 0.0, "highest_filled_level_eV": -7.42, "dipole_D": -0.25, "starts_tried": 5}, {"distance_Å": 1.0, "screening": 0.0059, "electrons": "46 σ, 56 π, 24 δ, 4 φ", "spin": 0, "S²": 0.0, "highest_filled_level_eV": -7.29, "dipole_D": 0.42, "starts_tried": 6}, {"distance_Å": 1.1, "screening": 0.00424, "electrons": "46 σ, 56 π, 24 δ, 4 φ", "spin": 0, "S²": 0.0, "highest_filled_level_eV": -6.2, "dipole_D": 0.62, "starts_tried": 8}, {"distance_Å": 1.2, "screening": 0.00303, "electrons": "47 σ, 55 π, 24 δ, 4 φ", "spin": 2, "S²": 2.01, "highest_filled_level_eV": -5.32, "dipole_D": -0.22, "next_configuration_eV": 0.85, "starts_tried": 11}, {"distance_Å": 1.3, "screening": 0.00214, "electrons": "48 σ, 54 π, 24 δ, 4 φ", "spin": 2, "S²": 2.01, "highest_filled_level_eV": -5.24, "dipole_D": -0.02, "next_configuration_eV": 0.41, "starts_tried": 11}, {"distance_Å": 1.4, "screening": 0.00149, "electrons": "48 σ, 54 π, 24 δ, 4 φ", "spin": 2, "S²": 2.01, "highest_filled_level_eV": -5.6, "dipole_D": 0.16, "starts_tried": 10}, {"distance_Å": 1.5, "screening": 0.00104, "electrons": "48 σ, 54 π, 24 δ, 4 φ", "spin": 2, "S²": 2.01, "highest_filled_level_eV": -5.51, "dipole_D": 0.23, "starts_tried": 12}, {"distance_Å": 1.6, "screening": 0.000714, "electrons": "48 σ, 54 π, 24 δ, 4 φ", "spin": 2, "S²": 2.01, "highest_filled_level_eV": -5.26, "dipole_D": 0.25, "starts_tried": 12}, {"distance_Å": 1.8, "screening": 0.000325, "electrons": "48 σ, 54 π, 24 δ, 4 φ", "spin": 2, "S²": 2.01, "highest_filled_level_eV": -4.91, "dipole_D": 0.21, "next_configuration_eV": 0.94, "starts_tried": 13}, {"distance_Å": 2.0, "screening": 0.000127, "electrons": "48 σ, 54 π, 24 δ, 4 φ", "spin": 2, "S²": 2.01, "highest_filled_level_eV": -4.64, "dipole_D": 0.17, "next_configuration_eV": 0.88, "starts_tried": 14}, {"distance_Å": 2.2, "screening": 2.57e-05, "electrons": "48 σ, 54 π, 24 δ, 4 φ", "spin": 2, "S²": 2.01, "highest_filled_level_eV": -4.4, "dipole_D": 0.14, "next_configuration_eV": 0.83, "starts_tried": 14}, {"distance_Å": 2.4, "screening": -2.5e-05, "electrons": "48 σ, 54 π, 24 δ, 4 φ", "spin": 2, "S²": 2.01, "highest_filled_level_eV": -4.2, "dipole_D": 0.15, "next_configuration_eV": 0.56, "starts_tried": 12}, {"distance_Å": 2.6, "screening": -4.83e-05, "electrons": "48 σ, 54 π, 24 δ, 4 φ", "spin": 2, "S²": 2.01, "highest_filled_level_eV": -4.02, "dipole_D": 0.2, "next_configuration_eV": 0.21, "starts_tried": 12}]}, "convergence_with_the_basis": [{"distance_Å": 0.6, "r²SCAN_eV": {"double_zeta": 2499.2, "triple_zeta": 2465.8, "quadruple_zeta": 2452.8}, "triple_over_quadruple_in_%": 0.5}, {"distance_Å": 1.0, "r²SCAN_eV": {"double_zeta": 344.2, "triple_zeta": 337.1, "quadruple_zeta": 335.2}, "triple_over_quadruple_in_%": 0.6}, {"distance_Å": 1.6, "r²SCAN_eV": {"double_zeta": 25.98, "triple_zeta": 25.51, "quadruple_zeta": 25.37}, "triple_over_quadruple_in_%": 0.6}, {"distance_Å": 2.0, "r²SCAN_eV": {"double_zeta": 3.73, "triple_zeta": 3.629, "quadruple_zeta": 3.574}, "triple_over_quadruple_in_%": 1.5}], "against_VASP": {"about": "How close VASP's PAW files can come. These are other runs than those above: r²SCAN without spin and with Fermi smearing of 0.3 eV, for the pair and its atoms, so that both codes treat spin and occupations alike. The values are free energies. VASP had its PBE-made files, a cubic box of 11 Å and the stated cutoff. Its error is against PySCF with all electrons, and includes those of its frozen cores, its overlapping spheres, its cutoff and its box, and that of PySCF's basis. The box's reached 3.5% in tests with Cs, at 3 eV. VASP's error is given as a percentage only where the all-electron repulsion is over 3 eV. A null is a run that didn't converge or finish, as VASP's may not where its spheres overlap far.", "values": [{"distance_Å": 1.1, "all_electrons_eV": 220.8, "VASP_eV": {"In and Tl at 400 eV": 42.88, "In_d and Tl_d at 400 eV": 90.06, "In_sv_GW and Tl_sv_GW at 900 eV": 226.8}, "error_in_%": {"In and Tl at 400 eV": -80.6, "In_d and Tl_d at 400 eV": -59.2, "In_sv_GW and Tl_sv_GW at 900 eV": 2.7}}, {"distance_Å": 1.2, "all_electrons_eV": 144.9, "VASP_eV": {"In and Tl at 400 eV": 35.86, "In_d and Tl_d at 400 eV": 66.1, "In_sv_GW and Tl_sv_GW at 900 eV": 143.2}, "error_in_%": {"In and Tl at 400 eV": -75.2, "In_d and Tl_d at 400 eV": -54.4, "In_sv_GW and Tl_sv_GW at 900 eV": -1.1}}, {"distance_Å": 1.3, "all_electrons_eV": 94.45, "VASP_eV": {"In and Tl at 400 eV": 29.24, "In_d and Tl_d at 400 eV": 50.63, "In_sv_GW and Tl_sv_GW at 900 eV": 92.72}, "error_in_%": {"In and Tl at 400 eV": -69.0, "In_d and Tl_d at 400 eV": -46.4, "In_sv_GW and Tl_sv_GW at 900 eV": -1.8}}, {"distance_Å": 1.4, "all_electrons_eV": 61.54, "VASP_eV": {"In and Tl at 400 eV": 23.39, "In_d and Tl_d at 400 eV": 39.22, "In_sv_GW and Tl_sv_GW at 900 eV": 60.84}, "error_in_%": {"In and Tl at 400 eV": -62.0, "In_d and Tl_d at 400 eV": -36.3, "In_sv_GW and Tl_sv_GW at 900 eV": -1.1}}, {"distance_Å": 1.5, "all_electrons_eV": 40.14, "VASP_eV": {"In and Tl at 400 eV": 18.35, "In_d and Tl_d at 400 eV": 29.81, "In_sv_GW and Tl_sv_GW at 900 eV": 39.98}, "error_in_%": {"In and Tl at 400 eV": -54.3, "In_d and Tl_d at 400 eV": -25.7, "In_sv_GW and Tl_sv_GW at 900 eV": -0.4}}, {"distance_Å": 1.6, "all_electrons_eV": 26.18, "VASP_eV": {"In and Tl at 400 eV": 14.0, "In_d and Tl_d at 400 eV": 21.88, "In_sv_GW and Tl_sv_GW at 900 eV": 26.17}, "error_in_%": {"In and Tl at 400 eV": -46.5, "In_d and Tl_d at 400 eV": -16.4, "In_sv_GW and Tl_sv_GW at 900 eV": -0.1}}, {"distance_Å": 1.8, "all_electrons_eV": 10.94, "VASP_eV": {"In and Tl at 400 eV": 7.252, "In_d and Tl_d at 400 eV": 10.51, "In_sv_GW and Tl_sv_GW at 900 eV": 10.95}, "error_in_%": {"In and Tl at 400 eV": -33.7, "In_d and Tl_d at 400 eV": -4.0, "In_sv_GW and Tl_sv_GW at 900 eV": 0.0}}, {"distance_Å": 2.0, "all_electrons_eV": 4.217, "VASP_eV": {"In and Tl at 400 eV": 3.029, "In_d and Tl_d at 400 eV": 4.255, "In_sv_GW and Tl_sv_GW at 900 eV": 4.196}, "error_in_%": {"In and Tl at 400 eV": -28.2, "In_d and Tl_d at 400 eV": 0.9, "In_sv_GW and Tl_sv_GW at 900 eV": -0.5}}, {"distance_Å": 2.2, "all_electrons_eV": 1.212, "VASP_eV": {"In and Tl at 400 eV": 0.791, "In_d and Tl_d at 400 eV": 1.234, "In_sv_GW and Tl_sv_GW at 900 eV": 1.192}}, {"distance_Å": 2.4, "all_electrons_eV": -0.134, "VASP_eV": {"In and Tl at 400 eV": -0.276, "In_d and Tl_d at 400 eV": -0.131, "In_sv_GW and Tl_sv_GW at 900 eV": -0.146}}]}, "run_times": ["a free atom's levels in PySCF, in r²SCAN and then Hartree–Fock, to choose its frozen core, 2 runs (1 atoms): 3 to 9 s each on 16 vCPUs (AMD EPYC).", "all-electron runs of a free atom in PySCF: a search of its configurations in r²SCAN, and then LDA, PBE0, ωB97M-V, Hartree–Fock, MP2 and CCSD(T), 2 runs (1 atoms): 30 to 54 s each on 16 vCPUs (AMD EPYC).", "all-electron runs of the pair at each distance in PySCF: a search of its configurations in r²SCAN, and then LDA, PBE0, ωB97M-V, Hartree–Fock, MP2 and CCSD(T) (2 atoms): 6,293 s on 32 vCPUs (Intel Xeon).", "a search of the pair's configurations, in all-electron Hartree–Fock in PySCF (2 atoms): 2,103 s on 32 vCPUs (AMD EPYC).", "all-electron r²SCAN single points without spin in PySCF, of the pair and its atoms (2 atoms): 355 s on 16 vCPUs (AMD EPYC)."]}